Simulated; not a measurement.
{"film": "amorphous In–Ga–Zn oxide (In:Ga:Zn = 2:3:1)", "defect": "one added H", "method": "Plane-wave PAW DFT in VASP 6.6.1, with the potentials In_d, Ga_d_GW, Zn, O and H, at 450 eV, in a periodic amorphous cell of about 72 metal atoms, made self-consistent at the one k-point (¼, ¼, ¼). Each run begins with a rough one in PBEsol, which in a charged cell gives a BRMIX warning, as it starts from neutral atoms. Every run is a single point at a structure that r²SCAN relaxed in our DFT code, in a cell that a learned potential had quenched. A defect's structure is a minimum from a search about one site. It needn't be the lowest there, nor its charge the stable one. The cell has one defect for about 100 O, and a uniform background cancels any charge. Its O are matched to the perfect film's by the least movement, which also names any vacant site, and a distance from the defect is from the nearest of that site and its H. r²SCAN and LAK are meta-GGAs, and HSE06 is a screened hybrid. A quadrupole coupling, as NMR sees it, is C_Q = eQV_zz/h, where V_zz is the largest principal value in size of the electric field gradient at the nucleus, with the atoms at rest and no spin. η is that tensor's asymmetry, from 0 to 1, and near 1 the sign of C_Q means little. Q is 2.85783 for ²H, −25.58 for ¹⁷O, 772 for ¹¹⁵In, 107 for ⁷¹Ga and 122 for ⁶⁷Zn, in mb (Pyykkö, Mol. Phys. 116, 1328, 2018), the last good to 8%. The cores are frozen, so their polarisation is left out. The atoms described are any H, any hydroxyl's O, the nearest metal to any H on metal and, where electrons are trapped, the nearby metal or pair of metals whose spheres gain most s electrons in r²SCAN. Beside an H, those must also match the metals that hold the electrons in our DFT code. If that leaves no O or no metal, the most changed one is added, which is that within 4 Å whose 1s level the defect moves most, up or down. In, Ga and Zn count as bonded to O within 2.65, 2.35 and 2.5 Å, and to H within 2.45, 2.2 and 2.25, and H to O within 1.3.", "film's_making": "The film is modelled by 8 cubic, periodic and stoichiometric cells of 174 atoms, with no surface and no hydrogen of their own. A learned potential cooled each from a melt, at 10 K/ps from 1,900 to 700 K, at no pressure. r²SCAN relaxed the cells to zero pressure, though a cube keeps a shear stress of about 1 GPa, and aged them: it put a vacancy (neutral, and +2) or a proton at each O, or a hydride beside each metal atom, relaxed, undid that and relaxed again, and kept any form that was over 0.04 eV lower with no O–O or metal–metal bond. A wider search can still find lower ones. A sputtered or ALD film isn't made so, and its structure may differ.", "known_errors": "Against PySCF's r²SCAN with all electrons in 11 small molecules, the gradients at In, Ga and Zn were on average 10 to 12% too small with the usual potentials, and 2 to 4% with semicore ones, which free the next s and p shells. With either they were about 4% too small at O, and 3% too large at H. In four cells of amorphous InGaZnO₄, semicore potentials raised In's by 10%, Ga's by 9% and Zn's by 4%. No value here is corrected for that. In five defects' cells with the usual potentials, a cutoff of 600 eV or four k-points moved an element's in r²SCAN by under 1% on average. No larger cell was tried, and no second code has repeated a film.", "lab_check": "Against seven measured couplings of Zn, Ga and O in crystalline oxides and hydroxides, r²SCAN's median miss was 20%, which misses our bar of 15%, LAK's 20% and HSE06's 18%. r²SCAN's were 20 to 26% too small at three Ga, 43% at the one Zn, and up to 17% too large at three O. With semicore potentials, which we tried afterwards, its median miss was 18%. We found none at In or H, or in a film.", "series": "Quadrupole couplings: added H atoms in amorphous In–Ga–Zn oxide (In:Ga:Zn = 2:3:1)", "cell": {"name": "cell 7, site 93", "atoms_with_no_defect": "In24 Ga36 Zn12 O102", "side_Å": 12.98, "film's_density_g/cm³": 5.81}, "charge": "−1", "hydrogen_is": "a hydroxyl", "atoms_within_4_Å_of_the_defect_or_described_below,_by_their_numbers_in_this_cell,_xyz_in_Å": "H 174: 0.00 0.00 0.00; O 170: 0.35 0.53 0.75; O 147: -0.94 -1.40 -1.11; Ga 29: -0.55 -0.05 2.26; Zn 69: 2.33 -0.20 0.78; O 167: 1.45 -2.05 0.50; O 93: 1.38 -0.24 -2.19; Zn 71: -2.54 -1.09 -0.19; O 73: -1.98 -1.11 1.71; Ga 58: 0.14 -2.80 -0.60; In 3: -0.65 -0.27 -2.83; O 119: -1.02 1.70 -2.39; In 17: -1.99 2.40 -0.43; O 165: -3.11 0.69 -0.63; O 120: 0.43 -1.36 3.05; Ga 26: 0.15 3.41 0.55; O 166: 3.58 0.75 -0.39; O 126: 2.67 1.37 2.16; Ga 36: -0.25 -2.89 2.30; In 10: 2.88 1.16 -2.24; O 74: -1.16 1.11 3.52; O 154: -0.61 -3.82 0.74", "about_this_form": ["In r²SCAN this form's highest filled level lies over the conduction edge or within 0.3 eV of it, so in a larger cell the band may take its electrons.", "Its H is bonded as at charge +1, and metals nearby trap the two further electrons. Except in Ga-rich films with no In, such forms nearly always lie over their site's form at +1 in HSE06, even with the Fermi level at the conduction edge."], "nuclei": [{"nucleus": "²H of atom 174", "is": "a hydroxyl's H", "neighbours_(and_how_many_O_each_metal_has)": "nearest O at 0.980 and 2.02 Å; its O has Ga at 1.85 Å (4 O), Zn at 2.11 Å (5 O)", "C_Q_MHz": {"r²SCAN": 0.252, "LAK": 0.252, "HSE06": 0.254}, "η": {"r²SCAN": 0.05, "LAK": 0.05, "HSE06": 0.05}}, {"nucleus": "¹⁷O of atom 170", "is": "a hydroxyl's O", "neighbours_(and_how_many_O_each_metal_has)": "Ga at 1.85 Å (4 O), Zn at 2.11 Å (5 O); H at 0.980 Å", "from_the_defect_Å": 0.98, "in_the_perfect_film": "Ga at 1.84 Å (4 O), Ga at 1.88 Å (4 O), In at 2.25 Å (6 O)", "moved_from_there_Å": 1.23, "in_the_perfect_film_in_r²SCAN": {"C_Q_MHz": -5.47, "η": 0.96}, "C_Q_MHz": {"r²SCAN": -5.99, "LAK": -6.24, "HSE06": -6.07}, "η": {"r²SCAN": 0.96, "LAK": 0.91, "HSE06": 0.97}}, {"nucleus": "¹¹⁵In of atom 17", "is": "a metal with a share of the trapped electrons", "neighbours": "O at 2.05, 2.16, 2.27 and 2.29 Å; nearest metal Ga at 2.57 Å", "from_the_defect_Å": 3.15, "in_the_perfect_film": "O at 2.04, 2.13, 2.17, 2.19, 2.25 and 2.38 Å; nearest metal Ga at 2.97 Å", "moved_from_there_Å": 0.14, "s_electrons_gained_in_r²SCAN": 0.17, "in_the_perfect_film_in_r²SCAN": {"C_Q_MHz": -102, "η": 0.32}, "C_Q_MHz": {"r²SCAN": -396, "LAK": -408, "HSE06": -425}, "η": {"r²SCAN": 0.36, "LAK": 0.34, "HSE06": 0.35}}, {"nucleus": "⁷¹Ga of atom 26", "is": "a metal with a share of the trapped electrons", "neighbours": "O at 1.81, 1.91 and 1.95 Å; nearest metal In at 2.57 Å", "from_the_defect_Å": 3.46, "in_the_perfect_film": "O at 1.77, 1.84, 1.88 and 1.92 Å; nearest metal Ga at 2.79 Å", "moved_from_there_Å": 0.47, "s_electrons_gained_in_r²SCAN": 0.09, "in_the_perfect_film_in_r²SCAN": {"C_Q_MHz": -26.3, "η": 0.64}, "C_Q_MHz": {"r²SCAN": -26.2, "LAK": -27.4, "HSE06": -27.6}, "η": {"r²SCAN": 0.85, "LAK": 0.85, "HSE06": 0.84}}], "other_atoms_within_4_Å": {"columns": "the atom (and its neighbours), its distance from the defect in Å, C_Q in MHz in the perfect film in r²SCAN, the same here in r²SCAN, LAK and HSE06, and η here in r²SCAN", "rows": ["O 147 (InGaZn) 2.02 5.13 4.22 3.85 4.43 0.56", "Ga 29 (4 O) 2.32 -17.9 11.9 11.7 12.0 0.50", "Zn 69 (5 O, was 4 O) 2.46 25.2 23.2 23.6 23.1 0.58", "O 167 (Ga2Zn) 2.56 5.79 4.72 4.47 4.87 0.22", "O 93 (In3) 2.60 4.15 3.76 3.40 3.99 0.21", "Zn 71 (4 O) 2.77 -18.5 -16.7 -16.9 -17.3 0.51", "O 73 (Ga2Zn, was Ga3Zn) 2.84 2.39 3.74 3.51 3.90 0.53", "Ga 58 (4 O) 2.86 14.9 -13.8 -13.7 -14.4 0.67", "In 3 (5 O) 2.91 109 129 128 136 0.18", "O 119 (In2Ga) 3.11 6.21 5.63 5.28 5.87 0.39", "O 165 (InGaZn) 3.24 4.54 4.87 4.50 5.11 0.77", "O 120 (Ga2Zn) 3.37 5.87 5.94 5.61 6.11 0.22", "O 166 (In2Zn) 3.68 4.80 4.98 4.62 5.22 0.47", "O 126 (InGaZn) 3.70 3.91 4.42 4.08 4.64 0.32", "Ga 36 (4 O, was 5 O) 3.70 -26.8 -24.6 -24.7 -25.9 0.78", "In 10 (4 O) 3.83 -115 -116 -115 -122 0.93", "O 74 (Ga3) 3.87 6.01 5.94 5.55 6.13 0.29", "O 154 (Ga2) 3.94 4.97 5.23 4.99 5.38 0.76"]}, "run_times": ["r²SCAN ground state, with core levels and field gradients, in VASP, 2 runs (174 to 175 atoms): 737 to 748 s each on 16 vCPUs (AMD EPYC).", "LAK ground state, with core levels and field gradients, in VASP (175 atoms): 855 s on 16 vCPUs (AMD EPYC).", "HSE06 ground state, with core levels and field gradients, in VASP (175 atoms): 3,427 s on 16 vCPUs (AMD EPYC)."]}